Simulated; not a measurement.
{"property": "binding energies and charge levels of a defect pair", "host": "α-quartz SiO₂", "formula": "SiO2", "space_group": "P3_221", "defect": "Al on a site of Si next to an interstitial Cu", "symbol": "Al_Si–Cu_i", "method": "The defects' values and the gaps are calculated by DFT, and not measured. The main ones are the hybrid HSE06's, with PBE0's and r²SCAN's beside them where those were obtained. The program is the DFT code, a plane-wave PAW code, at 420 eV, with one mean-value k-point in each supercell. In every functional the cell is held at r²SCAN's lattice, and the host's sites and the distances between them are r²SCAN's. At each charge r²SCAN relaxed many starts in the small cell (sites, bonds made or broken, spins and random moves), and the best of those in the main cell. HSE06 then relaxed the best few at the charges that might be stable, with further starts where a carrier might settle on one atom. PBE0, whose gap is wider, relaxed HSE06's lowest states again. Charged cells have Kumagai and Oba's correction (Phys. Rev. B 89, 195205), by our own code, with the static permittivity. Band edges are the perfect crystal's in the same functional, a hybrid's from a coarse mesh plus r²SCAN's change to a fine one, and they aren't shifted to the measured gap. As a check of the size, r²SCAN's lowest structures were relaxed again in the large cell. There is no spin–orbit coupling, dispersion term or vibrational energy. Each run's spin is collinear and fixed. Open shells with no net spin were tried only on dangling bonds in a covalent crystal, or where some moments had turned over by themselves. Holes on separate anions were mostly tried only with parallel spins, so their net spin is undecided.", "known_error": "Against 60 measured levels of pairs, most of them in Si and none a deep one in an oxide, this method's HSE06 missed by 0.09 eV on average and by at most 0.42, so close levels or spins may be in the wrong order, and 14 of the 60 came out metastable or at or beyond a band's edge. Against 18 measured binding energies HSE06 missed by 0.21 eV on average and by at most 0.74, nearly always binding too strongly. Other functionals' values weren't checked against measurements. Levels in wide-gap oxides and nitrides are probably less sure, since they move with the share of exact exchange. The large cell moved about 95% of r²SCAN's levels and bindings by 0.09 eV or less, though it tends to move a layered host's further. Searching 61 defects again, with three times the random moves, found a lower state in HSE06 for 5 of them, by 0.2 to 0.5 eV, and at 7 of 183 stable charges.", "definitions": "The two parts are nearest neighbours of their kinds of site, and an interstitial lies beside its partner or on an atom beside it. A binding energy is the separate parts' energy less the pair's, so it's positive where they attract. At a fixed charge the parts share it in the cheapest way that their counted states allow, which may leave a hole (h⁺) or an electron (e⁻) to the crystal. At a given Fermi level each has its own stable charge, and electrons come and go at that level. A neutral defect is the lowest of its neutral state and its charged ones with their carriers given to the crystal, at the band's edge or self-trapped. Each charge has the lowest sites, shape and spin that were found for it, so a level may join states on unlike sites. Levels are thermodynamic. Stable charges, structures and unlabelled values are HSE06's. A level at or just beyond an edge is of a localised state, and may lie inside the real gap, above all where HSE06's is too narrow. Another functional's values are for the same charges, from its own valence band, and may lie outside its own gap. They're left out where no such state was obtained in it, or its lowest isn't counted. A state isn't counted if a carrier has over 30% of its weight spread on the far half of the atoms, so shallow, hydrogen-like levels are missing, and such a donor or acceptor shows as charged across the gap. Nor is one in which the host breaks down at an extreme charge, by joining its anions with more holes than the parts bring or by further atoms leaving their sites, though most that have a milder charge's shape do count, as do most pairs with v_O at +2. Such states weren't searched in full. A state's energy is its cell's less the perfect cell's, with its electrons exchanged at the valence band's top and no reservoir for its atoms. Its nearest atoms are in Å from its middle. An atom's moment is the spin in its share of the cell, which can be a neighbour's dangling bond's. A small v is a vacancy.", "notes_with_values_in_HSE06_unless_they_name_another_method": ["Some of these results are doubtful; see the notes after them."], "band_gap_eV": {"HSE06": 7.78, "PBE0": 8.55, "r2SCAN": 6.6}, "binding_energies": {"at_fixed_charge": [{"reaction": "Al_Si(-1) + Cu_i(+2) → Al_Si–Cu_i(+1)", "binding_eV": {"HSE06": 2.72, "PBE0": 2.72, "r2SCAN": 2.69, "r2SCAN_in_the_large_cell": 2.65}}, {"reaction": "Al_Si(-1) + Cu_i(+1) → Al_Si–Cu_i(0)", "binding_eV": {"HSE06": 1.46, "PBE0": 1.46, "r2SCAN": 1.41, "r2SCAN_in_the_large_cell": 1.41}}, {"reaction": "Al_Si(-1) + Cu_i(-1) → Al_Si–Cu_i(-2)", "binding_eV": {"HSE06": -0.41, "PBE0": -0.41, "r2SCAN": -0.4, "r2SCAN_in_the_large_cell": -0.37}}], "by_fermi_level_in_HSE06": [{"fermi_level": "the valence band's top", "reaction": "Al_Si(+1) + Cu_i(+2) + 2 e⁻ → Al_Si–Cu_i(+1)", "binding_eV": {"HSE06": 1.22}}, {"fermi_level": "mid-gap", "reaction": "Al_Si(-1) + Cu_i(+1) → Al_Si–Cu_i(0)", "binding_eV": {"HSE06": 1.46}}, {"fermi_level": "the conduction band's bottom", "reaction": "Al_Si(-1) + Cu_i(-1) → Al_Si–Cu_i(-2)", "binding_eV": {"HSE06": -0.41}}], "between_neutral_defects_in_HSE06": {"binding_eV": {"HSE06": 6.61}, "with_their_carriers_in_the_crystal": []}}, "stable_charges_in_HSE06": [1, 0, -2], "charge_transition_levels": [{"transition": "(+1/0)", "above_valence_band_eV": {"HSE06": 2.63, "PBE0": 3.02, "r2SCAN": 1.8, "r2SCAN_in_the_large_cell": 1.8}, "below_conduction_band_in_HSE06_eV": 5.15}, {"transition": "(0/-2)", "above_valence_band_eV": {"HSE06": 6.79, "PBE0": 7.19, "r2SCAN": 5.86, "r2SCAN_in_the_large_cell": 5.86}, "below_conduction_band_in_HSE06_eV": 0.99}], "levels_of_metastable_charges_between": [{"transition": "(0/-1)", "above_valence_band_eV": {"HSE06": 7.31, "r2SCAN": 6.26}, "below_conduction_band_in_HSE06_eV": 0.47}, {"transition": "(-1/-2)", "above_valence_band_eV": {"HSE06": 6.27, "r2SCAN": 5.46}, "below_conduction_band_in_HSE06_eV": 1.51}], "parts_alone": {"Al_Si": {"stable_charges_in_HSE06": [1, 0, -1], "charge_transition_levels": [{"transition": "(+1/0)", "above_valence_band_eV": {"HSE06": 0.18, "PBE0": 0.56, "r2SCAN": -0.19, "r2SCAN_in_the_large_cell": -0.17}, "below_conduction_band_in_HSE06_eV": 7.6}, {"transition": "(0/-1)", "above_valence_band_eV": {"HSE06": 1.32, "PBE0": 1.71, "r2SCAN": 0.85, "r2SCAN_in_the_large_cell": 0.85}, "below_conduction_band_in_HSE06_eV": 6.46}]}, "Cu_i": {"stable_charges_in_HSE06": [2, 1, -1], "charge_transition_levels": [{"transition": "(+2/+1)", "above_valence_band_eV": {"HSE06": 1.38, "PBE0": 1.76, "r2SCAN": 0.52, "r2SCAN_in_the_large_cell": 0.55}, "below_conduction_band_in_HSE06_eV": 6.41}, {"transition": "(+1/-1)", "above_valence_band_eV": {"HSE06": 5.85, "PBE0": 6.25, "r2SCAN": 4.95, "r2SCAN_in_the_large_cell": 4.97}, "below_conduction_band_in_HSE06_eV": 1.93}], "levels_of_metastable_charges_between": [{"transition": "(+1/0)", "above_valence_band_eV": {"HSE06": 6.47, "r2SCAN": 5.47}, "below_conduction_band_in_HSE06_eV": 1.32}, {"transition": "(0/-1)", "above_valence_band_eV": {"HSE06": 5.24, "r2SCAN": 4.44}, "below_conduction_band_in_HSE06_eV": 2.54}]}}, "states": [{"method": "HSE06", "charge": 2, "stable_for_fermi_levels_eV": null, "net_spin_μB": 2, "structure": "One Cu lies between the sites, with 4 O at 1.87 to 2.36 Å. One Al lies on a 4-fold site of Si, with 4 O at 1.66 to 1.82 Å. Those two atoms are 2.73 Å apart. Its largest moments, in μB, are 0.77 on Cu, 0.74 on O and 0.10 on O.", "energy_eV": {"HSE06": -6526.378}, "of_which_Kumagai_Oba_correction_eV": 1.66}, {"method": "HSE06", "charge": 1, "stable_for_fermi_levels_eV": [0.0, 2.63], "net_spin_μB": 1, "structure": "One Cu lies between the sites, with 4 O at 1.85 to 2.39 Å. One Al lies on a 4-fold site of Si, with 4 O at 1.67 to 1.81 Å. Those two atoms are 2.73 Å apart. Its largest moments, in μB, are 0.76 on Cu.", "energy_eV": {"HSE06": -6526.982}, "of_which_Kumagai_Oba_correction_eV": 0.496, "nearest_atoms": ["Cu -0.54 -1.20 0.37", "Al 0.54 1.20 -0.37", "O -0.08 2.53 -1.16", "O 2.09 1.34 0.29", "O -0.61 0.58 0.88", "O 0.39 -0.40 -1.20", "O -0.64 -3.11 0.22"], "next_state_found": {"method": "HSE06", "higher_by_eV": {"HSE06": 0.25}, "net_spin_μB": 1, "structure": "One Al lies 0.34 Å from a 4-fold site of Si, with 4 O at 1.68 to 1.81 Å. One Cu lies between the sites, with 3 O at 1.85 to 2.03 Å. Those two atoms are 2.66 Å apart. Its largest moments, in μB, are 0.78 on Cu."}}, {"method": "HSE06", "charge": 0, "stable_for_fermi_levels_eV": [2.63, 6.79], "net_spin_μB": 0, "structure": "One Al lies on a 4-fold site of Si, with 4 O at 1.70 to 1.78 Å. One Cu lies between the sites, with 4 O at 1.98 to 2.41 Å. Those two atoms are 2.69 Å apart.", "energy_eV": {"HSE06": -6524.354}, "of_which_Kumagai_Oba_correction_eV": 0, "nearest_atoms": ["Al 0.80 1.07 0.15", "Cu -0.80 -1.07 -0.15", "O 2.33 1.25 0.85", "O 0.16 2.48 -0.56", "O -0.37 0.39 1.29", "O 0.81 -0.26 -1.04", "O -2.39 -2.18 -0.54"], "next_state_found": {"method": "HSE06", "higher_by_eV": {"HSE06": 0.15}, "net_spin_μB": 0, "structure": "One Al lies on a 4-fold site of Si, with 4 O at 1.70 to 1.78 Å. One Cu lies between the sites, with 3 O at 1.90 to 2.28 Å. Those two atoms are 2.67 Å apart."}}, {"method": "HSE06", "charge": -1, "stable_for_fermi_levels_eV": null, "net_spin_μB": 1, "structure": "One Al lies on a 4-fold site of Si, with 4 O at 1.70 to 1.76 Å. One Cu lies between the sites, with 4 O at 2.07 to 2.54 Å and 1 Si at 2.31 Å. Those two atoms are 2.71 Å apart. Its largest moments, in μB, are 0.32 on Cu and 0.23 on Si.", "energy_eV": {"HSE06": -6517.039}, "of_which_Kumagai_Oba_correction_eV": 0.196}, {"method": "HSE06", "charge": -2, "stable_for_fermi_levels_eV": [6.79, 7.78], "net_spin_μB": 0, "structure": "One Si lies between the sites, with 4 O at 1.56 to 1.63 Å. One O lies between the sites, with 2 Si at 1.56 to 1.76 Å. One Cu lies 0.99 Å from a 2-fold site of O, with 1 O at 1.99 Å and 1 Si at 2.20 Å. One Al lies on a 4-fold site of Si, with 4 O at 1.71 to 1.77 Å. A 4-fold site of Si is empty, 1.28 Å from the Si, 2.84 Å from the O and 1.45 Å from the Cu.", "energy_eV": {"HSE06": -6510.769}, "of_which_Kumagai_Oba_correction_eV": 1.02, "nearest_atoms": ["Si 0.85 0.16 0.24", "O 1.92 -0.72 -0.48", "Cu -1.52 1.25 0.85", "Al -1.11 -1.51 -1.32", "O -0.67 -0.26 -0.14", "O 1.01 1.72 -0.13", "O 0.97 0.07 1.87", "O 0.29 -2.02 -2.16", "O -1.80 -2.85 -0.50", "O -2.24 -0.78 -2.39", "Si 3.46 -1.34 -1.05", "Si -1.28 2.88 2.30"], "next_state_found": {"method": "HSE06", "higher_by_eV": {"HSE06": 0.13}, "net_spin_μB": 0, "structure": "One O lies between the sites, with 1 Al at 1.74 Å, 2 Si at 1.80 to 1.84 Å and 1 O at 2.21 Å. One Cu lies 0.97 Å from a 2-fold site of O, with 1 O at 2.02 Å and 1 Si at 2.21 Å. One Al lies between the sites, with 4 O at 1.69 to 1.79 Å. A 4-fold site of Si is empty, 3.10 Å from the O, 1.36 Å from the Cu and 1.39 Å from the Al."}}], "search": {"charges_tried": [-4, -3, -2, -1, 0, 1, 2, 3], "r2SCAN_relaxations_in_the_small_cell": 414, "r2SCAN_relaxations_in_the_main_cell": 55, "HSE06_relaxations": 24}, "host_crystal": {"lattice": "relaxed in r²SCAN", "primitive_cell_Å": ["4.9208 0.0000 0.0000", "-2.4604 4.2615 0.0000", "0.0000 0.0000 5.4165"], "atoms_Å": ["Si 2.3079 0.0000 3.6110", "Si -1.1539 1.9987 1.8055", "Si 1.3064 2.2628 0.0000", "O -1.0889 3.1153 2.9720", "O 0.3069 1.7608 1.1665", "O 0.7820 3.6469 4.7775", "O 3.2424 0.6146 2.4444", "O 1.3715 1.1462 4.2499", "O 2.7673 2.5007 0.6389"], "static_permittivity_in_r2SCAN_xx_yy_zz": [4.4, 4.4, 4.6], "supercells": {"small": {"atoms": 72, "nearest_image_Å": 10.1}, "main": {"atoms": 144, "nearest_image_Å": 13, "matrix": [[-2, 1, 0], [-2, -3, 0], [2, 1, 2]], "k_point": [0.23, -0.23, -0.25]}, "large": {"atoms": 288, "nearest_image_Å": 16.9}}}, "notes_on_the_results": {"notes_with_values_in_HSE06_unless_they_name_another_method": ["Al_Si–Cu_i(-2) has more of the host's atoms off their sites than at 0, so its further carriers may be held by the rearranged host as much as by the defect.", "Cu_i(-1) has more of the host's atoms off their sites than at +1, so its further carriers may be held by the rearranged host as much as by the defect."]}, "run_times": ["search of many r²SCAN relaxations, four at a time, in the small cell, 11 runs (72 to 73 atoms): 638 to 1,493 s each on 16 vCPUs (AMD EPYC, Intel Xeon).", "r²SCAN relaxation, in the main cell, 56 runs: 29 to 280 s each on 8 vCPUs (AMD EPYC).", "HSE06 band edges, in the primitive cell (9 atoms): 14 s on 32 vCPUs (AMD EPYC).", "r²SCAN band edges, in the primitive cell, 2 runs (9 atoms): 5 to 16 s each on 32 vCPUs (AMD EPYC).", "HSE06 relaxation, in the main cell, 25 runs: 5 to 17 s each on one H100.", "r²SCAN relaxation, in the large cell: 27 s on 32 vCPUs (AMD EPYC).", "r²SCAN relaxation, in the large cell, 3 runs: 5 to 8 s each on one H100.", "PBE0 relaxation, in the main cell, 4 runs: 5 to 8 s each on one H100.", "PBE0 band edges, in the primitive cell (9 atoms): 12 s on 32 vCPUs (AMD EPYC)."]}